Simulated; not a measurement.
{"formula": "Sr3SbN", "space_group": "P6_3/mmc", "property": "phonon spectrum", "method": {"name": "harmonic phonons by finite displacements in r²SCAN+rVV10", "program": "The DFT code for the forces and phonopy 4.13 for the interpolation, with our own scripts for the force constants and sums", "known_error": "In our tests of r²SCAN on insulators without moments, the highest optical frequency at Γ, without any longitudinal shift, was typically 1.3% from the measured one (91 crystals) and the entropy at 298 K 1.2% (62), with nine in ten within about 6 and 4%, but one soft polar mode was 30% too low."}, "notes": ["The force constants are from frozen waves at 4 distinct wavevectors, on a superlattice that is at least 12 Å across.", "The LO–TO splitting is from Born charges and ε∞ found by perturbation theory with r²SCAN.", "The sums over the modes are given whether or not the crystal survives to each temperature, and leave out anharmonicity and thermal expansion.", "An instability between the calculated wavevectors could be missed, as could a weak one to a uniform strain.", "The Debye temperature is that of a Debye spectrum with the same mean frequency, and can lie far from the usual one, which rests on the sound waves.", "The dispersion's lines are in the reciprocal axes of the conventional cell, and run from Γ up to the wave that doubles the primitive cell. A point with * is interpolated, which is least sure for the lowest branches, and can make a real mode imaginary. At ζ = 0 the longitudinal modes have their shift for that direction.", "The values leave out spin–orbit coupling.", "The remaining notes are on the crystal's structure and ground state.", "Without spin–orbit coupling, a narrow gap in r²SCAN+rVV10 of a compound of Sb, Te, Hg or Tl can be too wide as well as too narrow."], "caution": "Some of these results are doubtful; see the notes after them.", "values": {"has_imaginary_modes": null, "highest_frequency_cm-1": 541, "optical_frequencies_at_gamma_cm-1": [49, 56, 67, 82, 82, 84, 89, 89, 91, 91, 108, 108, 128, 128, 140, 140, 149, 149, 178, 184, 215, 307, 307, 318, 404, 404, 541], "frequencies_at_zone_boundary_cm-1": {"M": [11, 50, 54, 57, 62, 83, 84, 87, 88, 92, 94, 97, 102, 109, 121, 130, 130, 132, 140, 140, 166, 169, 178, 206, 306, 308, 320, 400, 448, 537], "A": [47, 47, 47, 47, 64, 64, 69, 69, 93, 93, 93, 93, 111, 111, 111, 111, 131, 131, 150, 150, 150, 150, 201, 201, 365, 365, 365, 365, 486, 486], "L": [57, 57, 58, 58, 74, 74, 78, 78, 90, 90, 96, 96, 113, 113, 116, 116, 130, 130, 141, 141, 162, 162, 189, 189, 360, 360, 365, 365, 476, 476]}, "dispersion_cm-1": {"(ζ, 0, 0)": {"ζ = 0": [0, 0, 0, 49, 56, 67, 82, 82, 83, 89, 89, 91, 108, 108, 115, 128, 128, 140, 143, 149, 149, 178, 184, 215, 307, 307, 318, 404, 461, 541], "ζ = 1/4*": [10, 31, 52, 55, 56, 66, 83, 86, 87, 89, 92, 94, 108, 112, 113, 129, 130, 136, 143, 144, 153, 178, 180, 211, 306, 307, 319, 402, 455, 539], "ζ = 1/2": [11, 50, 54, 57, 62, 83, 84, 87, 88, 92, 94, 97, 102, 109, 121, 130, 130, 132, 140, 140, 166, 169, 178, 206, 306, 308, 320, 400, 448, 537]}, "(ζ, ζ, 0)": {"ζ = 0": [0, 0, 0, 49, 56, 67, 82, 82, 83, 89, 89, 91, 108, 108, 115, 128, 128, 140, 143, 149, 149, 178, 184, 215, 307, 307, 318, 404, 461, 541], "ζ = 1/3*": [10, 56, 60, 60, 71, 71, 88, 90, 90, 91, 91, 95, 99, 113, 113, 132, 132, 135, 135, 159, 159, 161, 178, 204, 307, 307, 320, 424, 424, 537], "ζ = 1/2": [11, 50, 54, 57, 62, 83, 84, 87, 88, 92, 94, 97, 102, 109, 121, 130, 130, 132, 140, 140, 166, 169, 178, 206, 306, 308, 320, 400, 448, 537]}, "(0, 0, ζ)": {"ζ = 0": [0, 0, 0, 49, 67, 82, 82, 83, 85, 89, 89, 91, 91, 108, 108, 128, 128, 140, 140, 149, 149, 178, 184, 215, 307, 307, 404, 404, 415, 541], "ζ = 1/4*": [19, 19, 50, 56, 67, 73, 73, 80, 90, 90, 97, 97, 98, 99, 99, 124, 124, 144, 144, 150, 150, 158, 195, 209, 327, 327, 394, 394, 438, 526], "ζ = 1/2": [47, 47, 47, 47, 64, 64, 69, 69, 93, 93, 93, 93, 111, 111, 111, 111, 131, 131, 150, 150, 150, 150, 201, 201, 365, 365, 365, 365, 486, 486]}}, "density_of_states": {"bin_width_cm-1": 40, "percent_of_modes": [2, 20, 28, 20, 7, 2, 0, 3, 5, 5, 3, 2, 1, 2]}, "mean_frequency_cm-1": 165, "mean_frequency_by_element_cm-1": {"Sr": 121, "Sb": 79, "N": 385}, "debye_temperature_of_the_mean_frequency_K": 317, "widest_gap_cm-1": 91, "branch_groups": [{"branches": 24, "range_cm-1": [0, 215], "kinetic_energy_percent": {"Sr": 74, "Sb": 25}}, {"branches": 6, "range_cm-1": [306, 541], "kinetic_energy_percent": {"N": 97}}], "zero_point_energy_meV_per_atom": 30.7, "vibrational_free_energy_meV_per_atom": {"50 K": 30, "100 K": 24, "200 K": 1, "298 K": -33, "600 K": -180, "1000 K": -434}, "vibrational_entropy_J_per_K_mol_atoms": {"50 K": 5.9, "100 K": 15.3, "200 K": 28.7, "298 K": 37.7, "600 K": 54.4, "1000 K": 67.0}, "isochoric_heat_capacity_J_per_K_mol_atoms": {"50 K": 10.1, "100 K": 16.8, "200 K": 21.5, "298 K": 23.2, "600 K": 24.5, "1000 K": 24.8}, "isochoric_specific_heat_at_298_K_J_per_g_K": 0.29, "mean_on_site_force_constant_N_per_m": {"Sr": 89, "Sb": 48, "N": 129}, "rms_displacement_along_one_axis_at_298_K_Å": null, "rms_displacement_along_one_axis_at_0_K_Å": null, "rms_displacement_by_axis_at_298_K_Å": null}, "structure": {"cell": {"a": 7.191, "c": 6.295}, "sites": [["Sr", "6h", 0.8439, 0.6878, 0.25], ["Sb", "2c", "1/3", "2/3", 0.25], ["N", "2a", 0, 0, 0]], "relaxed_in": "r²SCAN+rVV10", "starting_structure": "a calculated one from the Alexandria database"}, "ground_state": {"method": "r²SCAN+rVV10", "program": "dft", "energy_above_hull_meV_per_atom": 28, "magnetic_order": "none"}, "notes_on_the_results": {"notes": ["The optical frequencies at Γ are without the shift of the longitudinal modes, which takes none above the highest.", "The zone's boundary is listed only where a wave doubles the cell. The softest mode there has 95% of its kinetic energy on Sr, and moves the atoms mostly along c. Sr moves furthest.", "A mode at Γ or on the zone's boundary is too soft, beside the calculation's noise, to be sure of its frequency or that it's real, so the displacements are unsettled and may be far off, and the sums at 50 to 200 K are less sure than the rest.", "The remaining notes are on the crystal's structure and ground state.", "The crystal lies 28 meV per atom above another structure of this formula, one from the Materials Project in space group Pm-3m."]}, "run_times": {"this_property": ["r²SCAN+rVV10 single point (10 atoms, 6×6×6 k-mesh): 16 s on 4 vCPUs (Intel Xeon).", "r²SCAN+rVV10 single point, 21 runs: from 9 s (10 atoms, 6×6×6 k-mesh) to 67 s (20 atoms, 108 k-points) on 16 vCPUs, summing to 10 min.", "r²SCAN DFPT permittivity and Born charges with their ground state (10 atoms, 5×5×5 k-mesh, 576-point k-mesh for the density and further k-points of its own for the field's response): 39 s on 16 vCPUs (AMD EPYC).", "phonopy, phonon spectrum and thermal properties from given force constants (10 atoms): 2 s on 4 vCPUs (AMD EPYC).", "phonopy, phonon density of states from given force constants (10 atoms): 2 s on 4 vCPUs (AMD EPYC).", "phonopy, phonon dispersion from given force constants (10 atoms): 2 s on 4 vCPUs (AMD EPYC).", "Together these used 2.9 vCPU-hours."]}}